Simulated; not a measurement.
{"formula": "HfCuGe", "space_group": "Pnma", "property": "surface energy and work function", "of": {"face": "(1 0 0)", "terminations": ["half a plane of Hf, with Hf at 0.15 Å beneath it as cut", "half a plane of Hf, with Cu at 1.03 Å beneath it as cut"]}, "method": {"name": "r²SCAN on a slab", "program": "dft", "known_error": "In our r²SCAN tests, work functions were 0.2 eV too low on average and up to 0.7 (37 faces of 16 crystals), and five elements' mean surface energies within 21% of measurement; compounds' are untested."}, "notes": ["The surface stress is rough: in our test on one face of a metal, it went from 0.8 to 1.9 N/m with the mesh and the thickness.", "The cut leaves half of one plane on each side, and a face that ends in a whole plane can have very different values.", "The cut breaks 20.6 Hf–Cu (2.85 to 3.02 Å), 15.5 Hf–Ge (2.78 to 2.84 Å), 10.3 Hf–Hf (3.35 to 3.46 Å) and 6.9 Cu–Ge (2.55 Å) bonds per nm², for the two new faces together.", "The slab's two sides differ, so its energy and stress are their means, and any pair of numbers is in the order of the terminations.", "The slab is bare and stoichiometric. A learned potential (PET-OMat) chose its cut and starting positions, from which r²SCAN relaxed it, with its middle held. A reconstruction may have been missed, and no other thickness was tried.", "The values leave out spin–orbit coupling.", "The remaining notes are on the crystal's structure and ground state.", "A real form can lie above another if it is made at high pressure or temperature. DFT can also misrank two forms, as r²SCAN puts rutile above anatase, and hcp Co above bcc."], "caution": "The crystal's structure or ground state is in some doubt; see the notes after the results.", "values": {"mean_surface_energy_J_per_m2": 2.12, "work_function_eV": [3.45, 3.65], "mean_tensile_surface_stress_averaged_over_directions_N_per_m": 0.5, "outer_atoms_move_out_from_slab_middle_A": [{"Hf": -0.11}, {"Hf": -0.33}]}, "structure": {"cell": {"a": 6.477, "b": 3.944, "c": 7.374}, "sites": [["Hf", "4c", 0.0113, 0.25, 0.1928], ["Cu", "4c", 0.1697, 0.25, 0.5776], ["Ge", "4c", 0.2776, 0.25, 0.8977]], "relaxed_in": "r²SCAN", "starting_structure": "a calculated one from the Materials Project", "slab": {"atoms": 48, "thickness_A": 13.0, "surface_cell": {"a": 3.94, "b": 14.75, "gamma": 90.0}}}, "ground_state": {"method": "r²SCAN", "program": "dft", "energy_above_hull_meV_per_atom": 16, "magnetic_order": "none"}, "notes_on_the_results": {"notes": ["Another cut of this face gives 2.02 J/m², as the mean of its two sides.", "Another cut of this face gives 2.21 J/m².", "The remaining notes are on the crystal's structure and ground state.", "The crystal lies 16 meV per atom above another structure of this formula, one from the Materials Project in space group I4/mmm."]}, "run_times": {"this_property": ["The learned potential PET-OMat, first guess at the structure, which DFT may not use (12 atoms): 7 s on 4 vCPUs (AMD EPYC).", "The learned potential PET-OMat, screening and relaxations of candidate slabs, 3 runs (at most 112 atoms): from 46 s (1 face) to 2.3 min (13 faces) on 16 vCPUs, summing to 3.9 min.", "r²SCAN relaxation in a fixed cell (60 atoms, 20 k-points, cell with vacuum, 5 steps): 6 s on one H100 GPU.", "r²SCAN single point, 2 runs: 25 s (12 atoms, 1,134 k-points) and 2.4 min (60 atoms, 48 k-points, cell with vacuum) on 16 vCPUs (Intel Xeon).", "r²SCAN single point (12 atoms, 1,248 k-points): 2.8 min on 4 vCPUs (Intel Xeon 6975P-C).", "r²SCAN relaxation in a fixed cell (24 atoms, 60 k-points, cell with vacuum, 5 steps): 56 s on 4 vCPUs (AMD EPYC 9R45).", "r²SCAN relaxation in a fixed cell, 3 runs (cell with vacuum): from 58 s (24 atoms, 50 k-points, 5 steps) to 7.8 min (48 atoms, 30 k-points, 6 steps) on 16 vCPUs (Intel Xeon), summing to 10 min.", "r²SCAN single point (24 atoms, 126 k-points, cell with vacuum): 2.0 min on 4 vCPUs (Intel Xeon 6975P-C).", "r²SCAN single point, 5 runs: from 30 s (24 atoms, 112 k-points, cell with vacuum) to 4.3 min (48 atoms, 56 k-points, cell with vacuum) on 16 vCPUs, summing to 10 min.", "Together these used 7.7 vCPU-hours and 6 s of an H100.", "These runs were for 5 cuts of its faces together."]}}